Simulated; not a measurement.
{"formula": "Sr3Ga2As4", "space_group": "C2/c", "property": "Bader charges", "method": {"name": "r²SCAN+rVV10, with Bader's analysis of the density", "program": "our DFT code", "known_error": "In our tests on over 100 crystals, our DFT code's and VASP's mean charges of an element differed by 0.01 e in the median, and by about 0.3 e at most, in perchlorates, where our DFT code's match a calculation with all the electrons."}, "notes": ["Sites are numbered by element in the order of the structure's list, and are given only where an element's atoms differ by 0.05 e or more.", "A Bader charge is not an oxidation state: in a salt it's usually smaller, and in an alloy it also counts how the atoms share the space.", "Our own script averages the atoms' charges, and gives any maximum of the density on a bond between two like atoms of a non-metal or metalloid to those atoms."], "caution": "The crystal's structure or ground state is in some doubt; see the notes after the results.", "values": {"mean_charges_e": {"Sr": 1.43, "Ga": 0.65, "As": -1.4}, "charges_of_unlike_sites_e": {"As1": -1.45, "As2": -1.35}, "mean_basin_volumes_Å3": {"Sr": 20.2, "Ga": 16.8, "As": 36.4}}, "structure": {"cell": {"a": 13.494, "b": 10.486, "c": 6.786, "beta": 90.34}, "sites": [["Sr", "4e", 0, 0.1003, 0.25], ["Sr", "8f", 0.1231, 0.3727, 0.9656], ["Ga", "8f", 0.2037, 0.1206, 0.583], ["As", "8f", 0.1169, 0.3249, 0.477], ["As", "8f", 0.1563, 0.0848, 0.9282]], "relaxed_in": "r²SCAN+rVV10", "starting_structure": "a calculated one from the Materials Project"}, "ground_state": {"method": "r²SCAN+rVV10", "program": "our DFT code", "energy_above_hull_meV_per_atom": 0, "magnetic_order": "none"}, "notes_on_the_results": {"notes": ["The remaining notes are on the crystal's structure and ground state.", "At its size, the gap in r²SCAN+rVV10 is typically 20 to 40% too narrow, by our tests, and can be under half the real one."]}, "run_times": {"this_property": ["Our DFT code, r²SCAN+rVV10 single point with Bader charges (18 atoms, 90 k-points): 18 s on 16 vCPUs (AMD EPYC)."]}}